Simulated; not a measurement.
{"formula": "Mn2CoInN", "space_group": "P4/mmm", "property": "magnetic moments under pressure", "method": {"name": "r²SCAN, from cells of slightly less and more volume with the shape and atoms relaxed, at 0 K", "program": "dft", "known_error": "In our tests of r²SCAN on three strongly magnetic metals, the net moment's fall with pressure was within 12% of the measured one in two of them, but three times too small in YFe₂, and in 29 crystals whose d ln m/d ln V was 1 or more, another meta-GGA found no magnetic order in half, and typically differed by a factor of two in the rest."}, "notes": ["r²SCAN can give V, Cr or Mn moments that are too large, or that the real metal lacks, and may then make it far too soft. In one test, on ten metals in which a third or more of the atoms were of those elements and had at least 1 μB, three bulk moduli were 24 to 43% below the measured ones, and the rest within 18%.", "The remaining notes are on the crystal's structure and ground state.", "r²SCAN can give a metal moments that are too large, or that the real one lacks, and can choose the wrong order.", "r²SCAN's large moments on Mn made several metals' volumes over 5% too large in our tests."], "caution": "The crystal's structure or ground state is in some doubt; see the notes after the results.", "structure": {"cell": {"a": 3.99, "c": 4.022}, "sites": [["Mn", "2e", 0, 0.5, 0.5], ["Co", "1a", 0, 0, 0], ["In", "1c", 0.5, 0.5, 0], ["N", "1b", 0, 0, 0.5]], "relaxed_in": "r²SCAN", "starting_structure": "a calculated one from the Alexandria database"}, "values": {"log_moment_slope_with_log_volume": 0.92, "hydrostatic_bulk_modulus_GPa": 124}, "ground_state": {"method": "r²SCAN", "program": "dft", "energy_above_hull_meV_per_atom": 140, "magnetic_order": "antiferromagnetic"}, "notes_on_the_results": {"notes": ["With 2% less and more volume (steps of 0.02 in ln V), and the shape and atoms relaxed, in the same magnetic order, the pressure changes by +2.62 and −2.35 GPa, which is a bulk modulus of 124 GPa. Each 1% of volume changes a by 0.32% and c by 0.37%.", "The integral of the spin density's size, which is 1.75 μB per atom, changes by −1.85% when squeezed and by +1.84% when stretched, so d ln m/d ln V is 0.92.", "The remaining notes are on the crystal's structure and ground state.", "In its magnetic order, a distortion strains the crystal by up to 2.8%, which is averaged out in the structure that is given."]}, "run_times": {"this_property": ["r²SCAN relaxation in a fixed cell, 7 runs (10 atoms, 9×9×9 k-mesh, spin-polarised, 1 step): 21 to 34 s each on 16 vCPUs (Intel Xeon), summing to 3.1 min."]}}